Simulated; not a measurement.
{"formula": "KNa2InF6", "space_group": "R3", "property": "effective masses", "method": {"name": "r²SCAN without spin–orbit coupling or phonons, as the bare bands' conductivity masses, averaged over each edge's carriers at 300 K", "program": "The DFT code and BoltzTraP2 26.3.1", "known_error": "We have no test on bands as narrow as its holes', whose masses depend strongly on the functional, and whose real carriers often hop as small polarons, while in our tests the electrons' masses of 12 semiconductors were 8% off HSE06's."}, "notes": ["A carrier's mass is the harmonic mean over directions.", "The distance to the next band is the least at one k-point, among the states within 0.1 eV of the edge.", "Values are capped at 50 mₑ. A heavier mass is only rough, and the interpolation's noise can make it far too light.", "Coordinates of k are in the reciprocal axes of the conventional cell.", "The remaining notes are on the crystal's structure and ground state.", "The gap of a halide in r²SCAN is typically 25 to 35% too narrow, by our tests."], "caution": "Some of these results are doubtful; see the notes after them.", "structure": {"cell": {"a": 5.835, "c": 15.655}, "sites": [["K", "3a", 0, 0, 0], ["Na", "3a", 0, 0, 0.2094], ["Na", "3a", 0, 0, 0.7211], ["In", "3a", 0, 0, 0.5183], ["F", "9b", 0.0273, 0.3498, 0.12], ["F", "9b", 0.087, 0.7125, 0.2724]], "relaxed_in": "r²SCAN", "starting_structure": "a calculated one from the Alexandria database"}, "values": {"electron_mass_mₑ": 0.65, "electron_masses_by_direction_mₑ": {"in the ab plane": 0.65, "along c": 0.66}, "electron_density_of_states_mass_mₑ": 0.64, "effective_density_of_conduction_states_at_300_K_per_cm3": 1.3e+19, "conduction_bottom_at": "Γ", "distance_to_the_next_conduction_band_eV": 4.54, "hole_mass_mₑ": 48, "hole_masses_by_direction_mₑ": {"in the ab plane": 36, "along c": "over 50"}, "hole_density_of_states_mass_mₑ": 45, "effective_density_of_valence_states_at_300_K_per_cm3": 7.7e+21, "valence_top_at": "zone-boundary point k = (0.5, 0, 0.5)", "distance_to_the_next_valence_band_eV": 0.0}, "ground_state": {"method": "r²SCAN", "program": "dft", "energy_above_hull_meV_per_atom": 32, "magnetic_order": "none"}, "notes_on_the_results": {"notes": ["Holes, whose edge lies at the zone-boundary point k = (0.5, 0, 0.5): 36.3 mₑ in the ab plane and 130 along c, with a harmonic mean of 47.6. Their density-of-states mass, with all bands and valleys, is 45.4 mₑ. At the edge's own wavevector, the next band lies 0.09 eV lower. Among the states within 0.1 eV of the edge, that vertical distance falls to zero.", "HSE06 puts the valence top near k = (0.4, 0, 1), so the holes' masses may differ from these.", "A check of the slopes at some points suggests that the interpolation makes the holes about 10% too heavy."]}, "run_times": {"this_property": ["r²SCAN single point with band energies, 4 runs (10 atoms, 4×4×4 k-mesh): from 7 s (bands at 1 k-point) to 36 s (bands at 130 k-points) on 4 vCPUs (Intel Xeon), summing to 84 s.", "r²SCAN single point with band energies, 2 runs (10 atoms, 4×4×4 k-mesh, bands at 320 k-points): 16 to 20 s each on 16 vCPUs (Intel Xeon).", "BoltzTraP2, band interpolation and Boltzmann transport (10 atoms, 11 bands, 237 irreducible k-points): 14 s on 4 vCPUs (AMD EPYC).", "Together these used 16 vCPU-minutes."]}}